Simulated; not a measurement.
{"formula": "MgWO4", "space_group": "P2/c", "property": "elastic stiffness", "method": {"name": "r²SCAN, from the stresses under strains of about 1% with the atoms relaxed, at 0 K", "program": "dft", "known_error": "In our tests of r²SCAN on semiconductors and insulators without moments, the bulk modulus was typically 6% from the measured one (167 crystals), and the shear modulus 4%, mostly too high (57)."}, "notes": ["The constants are the independent ones, in Voigt's notation, with x along a and y in the plane of a and b.", "The first three moduli are a polycrystal's, as Hill's means of Reuss's and Voigt's bounds, and they give the sound speeds and the Debye temperature. The hydrostatic bulk modulus is a single crystal's, in the limit of zero pressure. The minimum conductivity is Cahill's estimate of what vibrations alone would carry in the same solid fully disordered, at high temperature, and isn't the crystal's.", "An elastically stable crystal can still have unstable vibrations.", "The values leave out spin–orbit coupling.", "The remaining notes are on the crystal's structure and ground state.", "In a wide-gap oxide of Ti, V, Nb, Ta, Mo or W, the gap in r²SCAN is typically 0 to 15% below the measured edge of absorption, by our tests."], "caution": "The crystal's structure or ground state is in some doubt; see the notes after the results.", "structure": {"cell": {"a": 4.685, "b": 5.687, "c": 4.923, "beta": 90.5}, "sites": [["Mg", "2e", 0, 0.1712, 0.25], ["W", "2f", 0.5, 0.6827, 0.25], ["O", "4g", 0.243, 0.1229, 0.5995], ["O", "4g", 0.284, 0.3925, 0.0634]], "relaxed_in": "r²SCAN", "starting_structure": "a measured one from the Crystallography Open Database"}, "values": {"bulk_modulus_GPa": 149, "shear_modulus_GPa": 67.1, "young_modulus_GPa": 175, "poisson_ratio": 0.3, "elastically_stable": true, "elastic_constants_GPa": {"C11": 232, "C12": 102, "C13": 103, "C22": 230, "C23": 93.8, "C33": 298, "C44": 76.7, "C55": 92.9, "C66": 43.8, "C15": 11.2, "C25": -4.3, "C35": 25.1, "C46": -25.0}, "density_g_per_cm3": 6.89, "hydrostatic_bulk_modulus_GPa": 148, "bulk_modulus_bounds_GPa": [148, 151], "shear_modulus_bounds_GPa": [60.7, 73.5], "universal_anisotropy_index": 1.1, "bulk_over_shear_modulus": 2.23, "young_moduli_along_x_y_z_GPa": [172, 174, 234], "linear_compressibilities_along_x_y_z_per_TPa": [2.45, 2.54, 1.76], "longitudinal_sound_speed_km_per_s": 5.89, "transverse_sound_speed_km_per_s": 3.12, "mean_sound_speed_km_per_s": 3.49, "debye_temperature_K": 468, "minimum_lattice_thermal_conductivity_W_per_m_K": 1.4}, "measured": ["The measured bulk modulus is 160 ± 13 GPa, by high-pressure x-ray diffraction, on a powder (Ruiz-Fuertes et al., arXiv:0911.5609, 2009).", "Crystals usually soften as they warm, so a modulus that is measured at room temperature tends to lie below the true one at 0 K.", "Measured: bulk modulus 160 GPa (wolframite, powder, high-pressure x-ray diffraction).", "Measured: bulk modulus 144 GPa (single crystal, high-pressure single-crystal diffraction of Macavei and Schulz).", "Measured: density 6.89 g/cm³.", "Measured: density 6.8 g/cm³ (monoclinic)."], "ground_state": {"method": "r²SCAN", "program": "dft", "energy_above_hull_meV_per_atom": 0, "magnetic_order": "none"}, "notes_on_the_results": {"notes": ["The remaining notes are on the crystal's structure and ground state.", "Only estimates put some other structures of this formula higher, so one may still be lower. They rest partly on a stored DFT result in the DFT code's r²SCAN, and partly on a structure that a learned potential relaxed, and DFT didn't."]}, "run_times": {"this_property": ["r²SCAN relaxation in a fixed cell for the elastic constants, 9 runs (12 atoms, 150 k-points): from 5 s (2 steps) to 78 s (8 steps) on 16 vCPUs, summing to 5.7 min."]}}